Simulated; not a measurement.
{"formula": "Y4N2S3", "space_group": "Pnnm", "property": "self-trapping of a carrier as a small polaron", "of": {"carrier": "electron"}, "method": {"name": "r²SCAN supercell at one k-point, searched from several distortions in PBEsol, with the carrier's self-interaction avoided by taking its energy from an orbital of the distorted, neutral cell and its forces from a run with a twentieth of it", "program": "VASP 6.6.1, with our DFT code for the permittivities", "known_error": "In 34 cases in oxides and halides, of which only three were free holes, it agreed with measurement on whether a carrier traps itself."}, "notes": ["A starting distortion around a single atom was calculated for Y, and for no other element.", "Only a few of the crystal's bonds and sites were distorted, so a trap elsewhere isn't ruled out.", "The remaining notes are on the crystal's structure and ground state.", "The gap in r²SCAN is typically 20 to 30% too narrow, by our tests."], "structure": {"cell": {"a": 6.567, "b": 14.654, "c": 3.807}, "sites": [["Y", "4g", 0.213, 0.4366, 0], ["Y", "4g", 0.2849, 0.1552, 0], ["N", "4g", 0.1231, 0.5835, 0], ["S", "2a", 0, 0, 0], ["S", "4g", 0.2974, 0.7972, 0]], "relaxed_in": "r²SCAN", "starting_structure": "a calculated one from the Materials Project"}, "values": {"trapping_energy_eV": 0.0}, "ground_state": {"method": "r²SCAN", "program": "our DFT code", "energy_above_hull_meV_per_atom": 42, "magnetic_order": "none"}, "notes_on_the_results": {"notes": ["The supercell has 72 atoms, and its images lie 10.1 Å apart. In that cell, at one mean-value k-point, away from Γ, VASP relaxed three starting distortions with PBEsol, in which none bound the electron, and then the likeliest of them with r²SCAN. In r²SCAN, at that k-point, the undistorted cell's lowest empty orbital is 83% on Y, 10% on S and 7% on N, counting only what lies within spheres about the atoms, which would miss much of it if it is s-like.", "No self-trapped electron was found. From the likeliest starting structure it spread too far to count as localised in both functionals, even when the forces that it exerts on the atoms were artificially increased. So the trapping energy is given as 0. A large polaron, wider than the cell, isn't ruled out.", "The remaining notes are on the crystal's structure and ground state.", "The crystal lies 42 meV per atom above another structure of this formula, one from the Materials Project in space group C2/m."]}, "run_times": {"this_property": ["Our DFT code, r²SCAN single point (18 atoms, 24 k-points): 20 s on 4 vCPUs (Intel Xeon).", "Our DFT code, r²SCAN DFPT Γ-point phonons, permittivity and Born charges with their ground state (18 atoms, 40 k-points, further k-points of its own for the field's response): 53 s on 16 vCPUs (Intel Xeon).", "pydefect, finite-size charge corrections: 3 s on 4 vCPUs (AMD EPYC)."]}}